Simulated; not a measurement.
{"formula": "Ga7AlSb8", "space_group": "F-43m", "property": "point defect", "of": {"defect": "Sb vacancy", "site": ["Sb", "16e", 0.3746, 0.3746, 0.3746]}, "method": {"name": "r²SCAN+rVV10 supercell at one k-point, searched from several starting structures in PBEsol, corrected for its size, and set against HSE06's band edges, with the energies of the states that are stable or nearly so from a larger supercell of 128 atoms", "program": "VASP 6.6.1, with our DFT code for the band edges and the permittivity, and pydefect 0.10.1 for the correction", "known_error": "Seven anion vacancies' levels were 0.6 eV from measured ones on average; formation energies were 0.5 eV off for Schottky and Frenkel pairs, nearly all in halides, and a like calculation of neutral oxygen vacancies was 0.8 eV off; those tests had no larger supercell."}, "notes": ["The remaining notes are on the crystal's structure and ground state.", "Without spin–orbit coupling, a narrow gap in r²SCAN+rVV10 of a compound of Sb, Te, Hg or Tl can be too wide as well as too narrow.", "With spin–orbit coupling a gap in r²SCAN+rVV10 is usually too narrow, so it needn't be nearer the real one than the gap without."], "caution": "Some of these results are doubtful; see the notes after them.", "structure": {"cell": {"a": 12.222}, "sites": [["Ga", "4a", 0, 0, 0], ["Ga", "24g", 0.0002, 0.25, 0.25], ["Al", "4b", 0.5, 0.5, 0.5], ["Sb", "16e", 0.3746, 0.3746, 0.3746], ["Sb", "16e", 0.875, 0.875, 0.875]], "relaxed_in": "r²SCAN+rVV10", "starting_structure": "an ordered model of a disordered alloy, made by putting other elements into a structure from the Materials Project or the Crystallography Open Database and relaxing it with the learned potential PET-OMat"}, "values": {"host_band_gap_eV": 0.93, "stable_charges": [1, -2, -3], "further_charges_may_be_stable": true, "transition_levels": [{"charges": "+1/-2", "above_valence_band_eV": 0.35, "below_conduction_band_eV": 0.57}, {"charges": "-2/-3", "above_valence_band_eV": 0.42, "below_conduction_band_eV": 0.51}], "formation_energy_with_fermi_level_at_valence_band_top_eV": {"+1": 2.71, "-1": 3.42, "-2": 3.77, "-3": 4.19}, "formation_energy_with_fermi_level_in_mid_gap_eV": 2.8, "growth_for_these_energies": {"favours_the_defect": "most", "chemical_potentials_from_elements_at_0_K_eV": {"Sb": -0.41}, "in_equilibrium_with": ["elemental Ga", "solid GaSb from the Materials Project"]}, "opposite_growth": {"chemical_potentials_from_elements_at_0_K_eV": {"Sb": 0.0}, "in_equilibrium_with": ["elemental Sb"], "adds_to_formation_energy_eV": 0.41}, "unpaired_electrons": {"+1": 0, "-2": 1, "-3": 0}}, "ground_state": {"method": "r²SCAN+rVV10", "program": "our DFT code", "energy_above_hull_meV_per_atom": 1, "magnetic_order": "none"}, "notes_on_the_results": {"notes": ["Charges from +3 to −3 were calculated, in a supercell of 64 atoms whose images lie 12.2 Å apart. There, at one mean-value k-point, away from Γ, VASP relaxed 26 defect structures with PBEsol, and then, with r²SCAN+rVV10, the best at each charge that the defect held. A relaxation stops, often at its first step in the second functional, once it is predicted to gain under 4 meV more in the first or 8 meV in the second, and that gain is counted. One that runs out of steps may have up to 50 meV left. The size correction (after Kumagai and Oba) uses a static permittivity of 15.6. Each of two sites of Sb had its own search through the charges. The numbers here are for the site Sb1, on which the defect costs least in r²SCAN+rVV10, to within 0.1 eV, in mid-gap.", "Aligned by the mean electrostatic potential, HSE06's valence-band top lies 0.15 eV below r²SCAN+rVV10's, and its conduction-band bottom 0.22 eV above r²SCAN+rVV10's, whose gap is 0.56 eV with the supercell's settings. These values leave out spin–orbit coupling, which narrows the ground state's gap by 0.21 eV. Unless it is said below, a deep level stays put while those edges move, so its depth changes by that edge's shift.", "With r²SCAN+rVV10, VASP also relaxed the states that are stable or nearly so in a larger supercell, of 128 atoms whose images lie 17.3 Å apart, and corrected them likewise. That changed their energies by +0.08 eV at +1, +0.18 eV at −1, +0.20 eV at −2 and +0.18 eV at −3. The results include those changes, while the structures, the relaxation that follows a capture and any other state's energy are the first cell's. Counting from the valence-band top, the first cell alone gave (+1/−1) at 0.30 eV; (−1/−2) at 0.34 eV; (−2/−3) at 0.44 eV. A still larger cell might move the formation energy by up to as much again, either way.", "The level (+1/−2) takes more than one electron at once (negative U), and there the charge 0 lies 0.34 eV higher by a hydrogen-like estimate and −1 lies 0.00 eV higher. At a charge of −2 the hole has a wide orbital made of the band's own states, so that hole's energy is counted from the valence-band top, and moves with it from r²SCAN to HSE06.", "At a charge of +1, its 3 nearest Ga (at first 2.64 Å away) move by up to 0.5 Å outwards and 0.5 Å inwards, and its nearest Al (at first 2.65 Å away) moves about 0.45 Å inwards. At a charge of −2, with one unpaired electron and 52% of the atoms' spin on two Ga and five Sb, one Al atom nearby moves 1.7 Å towards the site, and then has 3 Ga at 2.62 to 2.67 Å and 1 Sb at 3.18 Å. At a charge of −3, one Al atom nearby moves 2.0 Å, into the empty site, and then has 3 Ga at 2.55 to 2.58 Å.", "These energies put the crystal 1 meV per atom above its competing phases of other formulas, which is within the functional's error, so it is taken as level with them, which narrows the chemical potentials' range or fixes them.", "The following capture's numbers are only for information, and aren't settled, since a carrier has a wide orbital, which so small a cell confines. At a charge of −2 the defect can capture an electron from the conduction-band bottom, which frees 0.51 eV. The atoms then move, by 2.2 amu^½ Å in mass-weighted distance, and give 0.12 eV to phonons, so the emission peaks at 0.39 eV. By the forces that set off that motion, the phonons' mean energy is 20 meV, and so the Huang–Rhys factor is 5.9. That makes the band 0.11 eV wide at half its height in the cold, and 0.19 eV at 300 K. The two states' parabolas cross 0.33 eV up, which is the classical barrier to capture without light. Any error in HSE06's gap passes into these energies.", "The levels on the other site are only for information, and are from r²SCAN+rVV10's energies in the first supercell, counted from HSE06's valence-band top. On Sb2 it costs 0.44 eV more in mid-gap, and has (+1/0) shallow, under 0.01 eV from the conduction-band bottom by a hydrogen-like model. Another site is within 0.1 eV of the cheapest somewhere in the gap, and its donor, acceptor and deepest levels may differ from the reported site's by over 0.25 eV, so the real crystal may have both sites' levels.", "At a charge of −3 it has in effect become Al on Sb's site beside a vacancy of Al. No barrier to that change was calculated, so a plain vacancy may persist, with other levels. Only the nearest neighbours are listed, so longer bonds may be left out. An element's sites are numbered in the order in which the structure lists them."]}, "run_times": {"this_property": ["Our DFT code, r²SCAN single point, 2 runs (16 atoms): 11 s (3×3×3 k-mesh) and 19 s (5×5×5 k-mesh) on 4 vCPUs (AMD EPYC).", "Our DFT code, r²SCAN single point with band energies (16 atoms, 4×4×4 k-mesh, bands at 32 k-points): 13 s on 16 vCPUs (AMD EPYC).", "Our DFT code, r²SCAN single point with band energies, 3 runs (16 atoms, 4×4×4 k-mesh): from 15 s (bands at 4 k-points) to 25 s (bands at 11 k-points) on 4 vCPUs (AMD EPYC), summing to 61 s.", "Our DFT code, HSE06 single point with band energies (16 atoms, 4×4×4 k-mesh, bands at 1 k-point): 1.8 min on 16 vCPUs (AMD EPYC).", "Our DFT code, r²SCAN DFPT Γ-point phonons, permittivity and Born charges with their ground state (16 atoms, 5×5×5 k-mesh, further k-points of its own for the field's response): 2.7 min on 16 vCPUs (AMD EPYC).", "pydefect, finite-size charge corrections, 33 runs: 1 to 3 s each on 4 vCPUs (AMD EPYC), summing to 67 s.", "Its runs, timed or not, include those on the perfect crystal, and any on an element, but not those behind its hull of competing phases."]}}